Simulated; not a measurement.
{"material": "TiCu on InGaAs₂(001)", "family": "metallic compounds on III–V and II–VI semiconductors", "design": {"semiconductor": "InGaAs2", "face": "(001)", "contact": "TiCu"}, "name": "TiCu on InGaAs₂(001)", "semiconductor": "InGaAs2", "semiconductor_face": "(001)", "contact": "TiCu", "contact_structure": "relaxed from COD 1524654", "contact_space_group": "P4/nmm", "spin": "none, so any magnetic order is left out", "terminating_element": null, "segregated_element": null, "method": "Periodic cells of alternating semiconductor and contact, each with two interfaces and its own orientation of the contact, which takes the strain. The learned potential PET-MAD chose each cell's endings and arrangement. Our DFT code then relaxed all but the semiconductor's middle in r²SCAN (PAW, 480 eV). A barrier joins r²SCAN's Fermi level to the bulk's HSE06 band edges through the electrostatic potential in that middle, with spin–orbit coupling in the valence edge. It and the interface energy are means of the cell's two interfaces. The interface energy is against the bulk semiconductor and the strained contact, whose strain energy is the learned potential's, at the chemical potentials given, which are in the middle of any range that is left free, and against the pure element for any added atoms. That with no reservoir has each cell at the potentials that favour it least, of those that the two crystals allow with the difference between the two mixed elements held as given. A relaxation has settled once its forces are under 0.12 eV/Å and the next step promises under 0.03 eV, or once they are under 0.35 eV/Å and two steps have gained under 0.03 eV.", "check_against_measurements": {"summary": "This method failed its comparison with measurements on such contacts. Against 47 published barriers of cleanly laid contacts on III–V crystals, nearly all pure metals and two on an antimony-covered face, it was 0.30 eV off (root mean square), and 0.19 eV too low on average. The difference between two contacts on one crystal was 0.22 eV off, which is worse than the 0.17 eV of predicting none, though the difference between two semiconductors under one metal did beat that. These compounds, the ordered alloys and interface energies are unchecked. So these values are this method's, and aren't known to be a real contact's.", "properties": {}}, "notes": ["arsenic's chemical potential is against its layers as r²SCAN relaxed them, which lie much further apart than in grey arsenic", "every interface is clean and at 0 K; the search lets the outer 3 to 4 Å of each crystal mix, which for a reactive metal can take up most or all of the contact, as that may be only 11 Å thick", "the search is short and can miss the lowest arrangement, and the barriers have no image lowering or band bending", "the k-mesh is shifted to leave out the zone's centre, so states at a band's very edge aren't sampled; a negative barrier means that the Fermi level lies in the band, and its size is rough", "VASP supplied the band edges' small steps from the k-mesh to the true extrema, and the spin–orbit shift", "the two mixed elements' chemical potentials differ as the energies of formation of InAs and GaAs do, or as nearly as the contact allows", "InGaAs₂ is an ordered crystal, which stands for the alloy with equal parts"], "caution": "Some of these results are doubtful; see the notes after them.", "electron_barrier_eV": -0.17, "hole_barrier_eV": 0.69, "hse06_band_gap_eV": 0.52, "interface_energy_J_per_m2": -0.32, "interface_energy_with_no_reservoir_J_per_m2": 0.14, "values_are": "means over the cells", "cells_without_a_result": 0, "barrier_standard_error_eV": 0.14, "barrier_standard_error_is": "from the 0.14 eV by which such a contact's cells usually scatter", "chemical_potentials_against_the_elements_eV": {"In": -0.36, "Ga": -0.49, "As": -0.36, "Ti": -0.15, "Cu": -0.15}, "cells": [{"contact_face": "(001)", "contact_strains_percent": [-0.1, -0.1], "area_angstrom2": 86.3, "formula": "As47Cu36Ga20In20Ti52", "electron_barrier_eV": -0.17, "hole_barrier_eV": 0.69, "interface_energy_J_per_m2": -0.32, "k_mesh": [4, 4, 1], "largest_force_eV_per_angstrom": 0.102, "relaxation_settled": true, "thickest_mixed_layer_angstrom": 2.6, "contact_atoms": 88, "contact_atoms_over_3.6_angstrom_from_the_semiconductors": 50, "structure_from_the_learned_potential": {"lattice_angstrom": [[4.154, 8.308, 0.0], [-8.308, 4.154, 0.0], [-1.979, 1.754, 39.803]], "species": ["Cu", "Cu", "Cu", "Cu", "Cu", "Cu", "Cu", "Cu", "Cu", "Ti", "Ti", "Ti", "Ti", "Ti", "Ti", "Ti", "Ti", "Ti", "As", "Ti", "Ti", "Ti", "Ti", "Ti", "Ti", "Ti", "Ti", "As", "As", "As", "As", "As", "In", "Ti", "In", "In", "In", "In", "As", "As", "As", "As", "As", "Ga", "Ga", "Ga", "Ga", "Ga", "As", "As", "As", "As", "As", "In", "In", "In", "In", "In", "As", "As", "As", "As", "As", "Ga", "Ga", "Ga", "Ga", "Ga", "As", "As", "As", "As", "As", "In", "In", "In", "In", "In", "As", "As", "As", "As", "As", "Ga", "Ga", "Ga", "Ga", "Ga", "As", "As", "As", "As", "As", "In", "In", "In", "In", "In", "As", "As", "As", "As", "As", "Ga", "Ga", "Ga", "Ga", "Ga", "Ti", "Ti", "Ti", "Ti", "As", "Ti", "As", "As", "Ti", "As", "Ti", "As", "As", "Ti", "Ti", "Ti", "Ti", "Ti", "Ti", "Ti", "Ti", "Ti", "Cu", "Cu", "Cu", "Cu", "Cu", "Cu", "Cu", "Cu", "Cu", "Cu", "Cu", "Cu", "Cu", "Cu", "Cu", "Cu", "Cu", "Cu", "Ti", "Ti", "Ti", "Ti", "Ti", "Ti", "Ti", "Ti", "Ti", "Ti", "Ti", "Ti", "Ti", "Ti", "Ti", "Ti", "Ti", "Ti", "Cu", "Cu", "Cu", "Cu", "Cu", "Cu", "Cu", "Cu", "Cu"], "cartesian_positions_angstrom": [[0.284, 0.681, -16.654], [-5.213, 3.419, -16.571], [3.054, 6.207, -16.502], [-2.527, 2.083, -16.549], [1.685, 3.46, -16.506], [0.284, 7.585, -16.496], [-3.835, 6.213, -16.482], [-1.12, 4.856, -16.485], [-2.492, 9.004, -16.475], [-1.765, 6.924, -15.149], [-0.44, 2.785, -15.208], [2.311, 8.295, -15.183], [-5.901, 5.488, -15.188], [-3.139, 11.083, -15.142], [-0.392, 9.718, -15.02], [-4.603, 8.332, -14.995], [-3.217, 4.076, -14.971], [1.028, 5.512, -14.944], [0.272, 0.73, -13.718], [-1.133, 4.803, -13.412], [-3.833, 6.249, -13.449], [-2.487, 8.978, -13.36], [1.542, 3.089, -13.216], [0.246, 7.611, -13.204], [-2.09, 1.879, -13.074], [3.168, 6.528, -13.172], [-5.753, 3.862, -12.919], [-0.433, 9.913, -12.419], [-4.574, 8.324, -12.237], [0.935, 5.334, -12.2], [-3.214, 4.215, -12.139], [2.057, 8.153, -11.346], [-1.89, 6.685, -10.841], [0.092, 0.911, -11.109], [-5.715, 6.147, -10.574], [-2.21, 11.074, -10.314], [-2.176, 2.434, -10.118], [2.019, 6.061, -9.73], [0.168, 2.041, -8.762], [-3.853, 6.268, -8.795], [-4.02, 10.308, -8.548], [-0.277, 6.218, -8.643], [-4.301, 2.153, -8.67], [-4.128, 4.222, -7.331], [-4.101, 8.195, -7.266], [-0.004, -0.003, -7.258], [-0.022, 4.14, -7.285], [-0.039, 8.325, -7.299], [-6.205, 4.183, -5.943], [2.087, 4.145, -5.958], [2.054, 8.316, -5.949], [-2.085, 4.131, -5.925], [-2.067, 8.306, -5.892], [-2.077, 10.385, -4.323], [-6.231, 6.231, -4.323], [2.077, 6.231, -4.323], [-2.077, 2.077, -4.323], [-2.077, 6.231, -4.323], [-4.154, 2.077, -2.726], [-4.154, 6.231, -2.726], [-4.154, 10.385, -2.726], [0.0, 2.077, -2.726], [0.0, 6.231, -2.726], [-4.154, 4.154, -1.363], [-4.154, 8.308, -1.363], [0.0, 0.0, -1.363], [0.0, 4.154, -1.363], [0.0, 8.308, -1.363], [-6.231, 4.154, 0.0], [2.077, 4.154, 0.0], [2.077, 8.308, 0.0], [-2.077, 4.154, 0.0], [-2.077, 8.308, 0.0], [-2.077, 10.385, 1.597], [-6.231, 6.231, 1.597], [2.077, 6.231, 1.597], [-2.077, 2.077, 1.597], [-2.077, 6.231, 1.597], [-4.154, 2.077, 3.195], [-4.154, 6.231, 3.195], [-4.154, 10.385, 3.195], [0.0, 2.077, 3.195], [0.0, 6.231, 3.195], [-4.154, 4.154, 4.557], [-4.154, 8.308, 4.557], [0.0, 0.0, 4.557], [0.0, 4.154, 4.557], [0.0, 8.308, 4.557], [-6.202, 4.059, 5.957], [2.085, 4.184, 5.907], [2.048, 8.345, 5.922], [-2.088, 4.185, 5.944], [-2.071, 8.3, 5.965], [-6.165, 6.218, 7.413], [2.011, 6.274, 7.489], [-2.198, 2.112, 7.513], [-2.024, 6.236, 7.576], [-2.086, 10.314, 7.66], [-0.001, 2.081, 8.886], [-4.3, 10.303, 9.14], [-4.11, 6.216, 9.203], [0.031, 6.256, 9.299], [0.023, 10.256, 9.352], [-7.646, 4.248, 10.06], [-4.989, 4.17, 10.282], [0.757, 3.854, 10.315], [-5.054, 8.095, 10.676], [0.65, 8.288, 10.936], [3.362, 6.669, 11.605], [-0.182, 5.781, 11.806], [-3.429, 5.91, 11.826], [-4.078, 2.435, 12.174], [-2.584, 10.169, 12.249], [-6.463, 4.256, 12.426], [-2.01, 3.988, 12.634], [-0.657, 0.641, 12.946], [0.592, 3.191, 13.061], [-1.537, 7.346, 13.206], [-4.076, 8.438, 13.142], [1.842, 5.586, 13.406], [-5.294, 6.18, 13.48], [1.014, 8.119, 13.543], [-4.274, 10.908, 14.449], [-4.29, 3.914, 14.507], [-1.526, 9.622, 14.507], [-0.514, 5.21, 14.584], [-1.776, 2.339, 14.57], [-7.273, 5.287, 14.898], [-3.193, 6.545, 14.962], [-5.901, 8.009, 15.161], [1.665, 6.276, 15.909], [-3.595, 8.825, 16.051], [-0.864, 7.441, 16.004], [0.484, 9.814, 15.998], [2.923, 8.586, 16.048], [0.167, 3.201, 16.168], [-2.307, 11.51, 16.113], [-2.339, 4.421, 16.202], [-5.163, 5.693, 16.336], [-5.802, 7.921, 17.561], [-3.045, 6.639, 17.452], [-0.272, 5.351, 17.317], [-7.37, 5.236, 17.445], [-4.365, 3.598, 17.345], [-1.76, 2.328, 17.417], [-4.471, 10.783, 17.275], [-1.6, 9.416, 17.36], [1.038, 7.982, 17.507], [0.353, 3.163, 18.84], [-5.142, 5.827, 18.861], [-2.368, 4.51, 18.846], [3.132, 8.634, 18.867], [-2.389, 11.434, 18.824], [0.385, 10.022, 18.902], [1.792, 5.894, 18.796], [-3.74, 8.704, 18.826], [-1.011, 7.303, 18.851], [-5.833, 7.977, 20.551], [-3.073, 6.604, 20.566], [-0.294, 5.225, 20.567], [-7.236, 5.192, 20.557], [-4.466, 3.805, 20.581], [-1.688, 2.434, 20.556], [-4.467, 10.733, 20.567], [-1.701, 9.352, 20.585], [1.071, 7.94, 20.592], [0.423, 3.144, 21.978], [-5.139, 5.924, 22.013], [-2.385, 4.55, 21.978], [3.158, 8.64, 21.994], [-2.408, 11.389, 22.026], [0.366, 10.035, 21.993], [1.794, 5.871, 22.045], [-3.776, 8.683, 22.004], [-1.018, 7.274, 22.057]]}, "structure_relaxed_in_r2scan": {"lattice_angstrom": [[4.154, 8.308, 0.0], [-8.308, 4.154, 0.0], [-1.972, 1.769, 39.799]], "species": ["Cu", "Cu", "Cu", "Cu", "Cu", "Cu", "Cu", "Cu", "Cu", "Ti", "Ti", "Ti", "Ti", "Ti", "Ti", "Ti", "Ti", "Ti", "As", "Ti", "Ti", "Ti", "Ti", "Ti", "Ti", "Ti", "Ti", "As", "As", "As", "As", "As", "In", "Ti", "In", "In", "In", "In", "As", "As", "As", "As", "As", "Ga", "Ga", "Ga", "Ga", "Ga", "As", "As", "As", "As", "As", "In", "In", "In", "In", "In", "As", "As", "As", "As", "As", "Ga", "Ga", "Ga", "Ga", "Ga", "As", "As", "As", "As", "As", "In", "In", "In", "In", "In", "As", "As", "As", "As", "As", "Ga", "Ga", "Ga", "Ga", "Ga", "As", "As", "As", "As", "As", "In", "In", "In", "In", "In", "As", "As", "As", "As", "As", "Ga", "Ga", "Ga", "Ga", "Ga", "Ti", "Ti", "Ti", "Ti", "As", "Ti", "As", "As", "Ti", "As", "Ti", "As", "As", "Ti", "Ti", "Ti", "Ti", "Ti", "Ti", "Ti", "Ti", "Ti", "Cu", "Cu", "Cu", "Cu", "Cu", "Cu", "Cu", "Cu", "Cu", "Cu", "Cu", "Cu", "Cu", "Cu", "Cu", "Cu", "Cu", "Cu", "Ti", "Ti", "Ti", "Ti", "Ti", "Ti", "Ti", "Ti", "Ti", "Ti", "Ti", "Ti", "Ti", "Ti", "Ti", "Ti", "Ti", "Ti", "Cu", "Cu", "Cu", "Cu", "Cu", "Cu", "Cu", "Cu", "Cu"], "cartesian_positions_angstrom": [[0.266, 0.679, -16.624], [-5.238, 3.436, -16.56], [3.035, 6.195, -16.475], [-2.536, 2.093, -16.552], [1.668, 3.469, -16.459], [0.249, 7.565, -16.49], [-3.872, 6.184, -16.422], [-1.19, 4.836, -16.431], [-2.536, 8.978, -16.463], [-1.814, 6.908, -15.113], [-0.464, 2.779, -15.19], [2.319, 8.315, -15.177], [-5.944, 5.491, -15.15], [-3.144, 11.088, -15.109], [-0.424, 9.689, -15.11], [-4.61, 8.351, -14.932], [-3.294, 3.992, -14.814], [0.981, 5.532, -14.942], [0.251, 0.726, -13.696], [-1.18, 4.795, -13.359], [-3.911, 6.243, -13.378], [-2.441, 8.969, -13.276], [1.523, 3.117, -13.229], [0.217, 7.661, -13.241], [-1.961, 1.852, -13.012], [3.152, 6.562, -13.141], [-5.841, 3.991, -12.817], [-0.303, 10.159, -12.665], [-4.594, 8.36, -12.149], [0.904, 5.392, -12.223], [-3.221, 4.292, -11.95], [1.947, 8.188, -11.306], [-1.848, 6.911, -10.904], [0.064, 0.824, -11.103], [-5.712, 6.048, -10.569], [-2.199, 10.95, -10.379], [-2.119, 2.453, -10.108], [2.059, 6.084, -9.732], [0.198, 2.028, -8.746], [-3.835, 6.275, -8.79], [-3.993, 10.312, -8.518], [-0.273, 6.199, -8.668], [-4.274, 2.128, -8.68], [-4.117, 4.214, -7.351], [-4.111, 8.188, -7.263], [0.01, 0.002, -7.252], [-0.018, 4.138, -7.296], [-0.022, 8.3, -7.323], [-6.188, 4.177, -5.93], [2.08, 4.146, -5.943], [2.056, 8.315, -5.942], [-2.08, 4.132, -5.92], [-2.057, 8.303, -5.894], [-2.077, 10.385, -4.323], [-6.231, 6.231, -4.323], [2.077, 6.231, -4.323], [-2.077, 2.077, -4.323], [-2.077, 6.231, -4.323], [-4.154, 2.077, -2.726], [-4.154, 6.231, -2.726], [-4.154, 10.385, -2.726], [0.0, 2.077, -2.726], [0.0, 6.231, -2.726], [-4.154, 4.154, -1.363], [-4.154, 8.308, -1.363], [0.0, 0.0, -1.363], [0.0, 4.154, -1.363], [0.0, 8.308, -1.363], [-6.231, 4.154, 0.0], [2.077, 4.154, 0.0], [2.077, 8.308, 0.0], [-2.077, 4.154, 0.0], [-2.077, 8.308, 0.0], [-2.077, 10.385, 1.597], [-6.231, 6.231, 1.597], [2.077, 6.231, 1.597], [-2.077, 2.077, 1.597], [-2.077, 6.231, 1.597], [-4.154, 2.077, 3.195], [-4.154, 6.231, 3.195], [-4.154, 10.385, 3.195], [0.0, 2.077, 3.195], [0.0, 6.231, 3.195], [-4.154, 4.154, 4.557], [-4.154, 8.308, 4.557], [0.0, 0.0, 4.557], [0.0, 4.154, 4.557], [0.0, 8.308, 4.557], [-6.197, 4.057, 5.93], [2.09, 4.176, 5.9], [2.052, 8.363, 5.92], [-2.084, 4.184, 5.928], [-2.064, 8.307, 5.948], [-6.154, 6.198, 7.414], [2.064, 6.275, 7.478], [-2.181, 2.132, 7.55], [-1.971, 6.24, 7.574], [-1.984, 10.32, 7.657], [0.034, 2.119, 8.91], [-4.209, 10.322, 9.068], [-4.075, 6.183, 9.174], [0.097, 6.25, 9.269], [0.061, 10.208, 9.382], [-7.653, 4.25, 10.058], [-4.98, 4.132, 10.274], [0.873, 3.904, 10.332], [-4.909, 8.099, 10.576], [0.969, 8.23, 10.945], [3.331, 6.606, 11.526], [-0.262, 5.781, 11.764], [-3.412, 5.886, 11.837], [-4.104, 2.355, 12.166], [-2.589, 10.161, 12.19], [-6.449, 4.224, 12.425], [-2.004, 3.909, 12.503], [-0.664, 0.594, 13.003], [0.533, 3.179, 13.072], [-1.579, 7.37, 13.143], [-4.125, 8.465, 13.102], [1.789, 5.576, 13.359], [-5.304, 6.175, 13.458], [0.944, 8.13, 13.598], [-4.338, 10.862, 14.458], [-4.337, 3.917, 14.539], [-1.604, 9.606, 14.486], [-0.603, 5.207, 14.533], [-1.812, 2.36, 14.538], [-7.255, 5.271, 14.909], [-3.204, 6.588, 14.932], [-5.942, 8.02, 15.13], [1.596, 6.308, 15.872], [-3.652, 8.817, 16.047], [-0.888, 7.435, 15.992], [0.411, 9.898, 15.975], [2.94, 8.613, 16.027], [0.142, 3.191, 16.123], [-2.367, 11.473, 16.117], [-2.405, 4.458, 16.192], [-5.164, 5.75, 16.322], [-5.845, 7.944, 17.551], [-3.054, 6.654, 17.445], [-0.313, 5.319, 17.289], [-7.351, 5.25, 17.453], [-4.431, 3.666, 17.36], [-1.783, 2.367, 17.388], [-4.531, 10.774, 17.261], [-1.655, 9.395, 17.352], [1.016, 8.032, 17.443], [0.308, 3.178, 18.845], [-5.154, 5.854, 18.874], [-2.393, 4.519, 18.874], [3.108, 8.655, 18.86], [-2.427, 11.433, 18.849], [0.353, 10.047, 18.903], [1.743, 5.928, 18.798], [-3.765, 8.726, 18.84], [-1.023, 7.307, 18.864], [-5.864, 7.996, 20.541], [-3.1, 6.622, 20.568], [-0.312, 5.24, 20.577], [-7.261, 5.219, 20.543], [-4.496, 3.828, 20.576], [-1.714, 2.44, 20.561], [-4.505, 10.747, 20.568], [-1.728, 9.36, 20.578], [1.046, 7.954, 20.591], [0.391, 3.166, 21.984], [-5.169, 5.95, 22.039], [-2.392, 4.56, 21.982], [3.139, 8.657, 22.009], [-2.439, 11.411, 22.006], [0.348, 10.046, 21.99], [1.77, 5.863, 22.073], [-3.814, 8.678, 22.01], [-1.058, 7.274, 22.078]]}}], "notes_on_the_results": {"notes": ["in cell 1 the two interfaces together are rich in the semiconductor's anions, as the search could choose among a face's endings and add atoms; a real contact with fewer to draw on could have another barrier", "at electron barriers under 0.17 eV the Fermi level is inside r²SCAN's own conduction band, whose electrons may hold the barrier up", "in its cell the two crystals have mixed, so the interface isn't abrupt: the barrier there is that of the mixed layer found, and not of the contact's own crystal and face, and the interface energy includes the heat of that reaction, as far as this thin cell and short search let it go", "the search could add or remove atoms at the chemical potentials given, as if from a reservoir, and the interface energy includes what that gained; had the two crystals been their only source, with pure elements left over or the alloy's proportions shifted, the same cells would give 0.14 J/m², or less if those elements reacted in turn", "along (001) this ordered alloy is a stack of pure planes, and the search tried only three of each face's four endings, so which parent compound's layer meets the contact, and a surplus of up to a plane, may come from that limit or from only a slight preference", "the calculated gap is 0.2 to 0.4 eV narrower than the measured one"]}, "run_times": ["structure search with the learned potential PET-MAD, 4 runs (143 to 182 atoms): 518 to 1,069 s each on 16 vCPUs (AMD EPYC, Intel Xeon).", "r²SCAN relaxation in our DFT code (175 atoms): 438 s on 16 vCPUs (AMD EPYC).", "r²SCAN single point in our DFT code (175 atoms): 1,232 s on 60 vCPUs (AMD EPYC)."]}